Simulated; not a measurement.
{"formula": "CsLa2CuSe4", "space_group": "Cmcm", "property": "surface energy and band edges", "of": {"face": "(1 0 0)", "termination": "CsLa2CuSe4, with CsLa2CuSe4 at 2.15 Å beneath it as cut"}, "method": {"name": "r²SCAN+rVV10 on a slab, with HSE06 for the band edges that are marked so", "program": "dft", "known_error": "In our tests on ten faces, ionisation energies were on average 0.4 eV off in HSE06 and 0.8 in r²SCAN, and up to 1.1 and 1.7 too low (MgO), and seven faces' affinities 0.3 and 0.4 eV off on average, and up to 0.9 and 1.2; the surface energy is untested."}, "notes": ["The cut breaks 7.2 La–Se (2.97 to 3.09 Å), 5.4 Cs–Se (3.51 to 3.59 Å) and 1.8 Cu–Se (2.51 Å) bonds per nm², for the two new faces together.", "The slab is bare and stoichiometric. A learned potential (PET-OMat) chose its cut and starting positions, from which r²SCAN+rVV10 relaxed it, with its middle held. A reconstruction may have been missed.", "The remaining notes are on the crystal's structure and ground state.", "r²SCAN+rVV10 puts Cu's and Ag's filled d levels too high, so such a compound's gap is typically 0.6 to 1.1 eV too narrow, and can close."], "values": {"surface_energy_J_per_m2": 0.75, "ionisation_energy_eV": 4.24, "electron_affinity_eV": 3.06, "ionisation_energy_hse06_eV": 4.73, "electron_affinity_hse06_eV": 2.94, "gap_at_face_eV": 1.18, "tensile_surface_stress_averaged_over_directions_N_per_m": 0.2, "outer_atoms_move_out_from_slab_middle_A": {"Se": {"least": -0.22, "greatest": 0.22}, "Cs": 0.2, "Cu": -0.57, "La": -0.23}}, "structure": {"cell": {"a": 4.308, "b": 15.065, "c": 14.751}, "sites": [["Cs", "4c", 0, 0.104, 0.25], ["La", "8f", 0, 0.3652, 0.0601], ["Cu", "4c", 0, 0.834, 0.25], ["Se", "4a", 0, 0, 0], ["Se", "4c", 0, 0.4201, 0.25], ["Se", "8f", 0, 0.2599, 0.6133]], "relaxed_in": "r²SCAN+rVV10", "starting_structure": "a measured one from the Crystallography Open Database", "slab": {"atoms": 128, "thickness_A": 17.2, "surface_cell": {"a": 14.75, "b": 15.06, "gamma": 90.0}}}, "ground_state": {"method": "r²SCAN+rVV10", "program": "dft", "energy_above_hull_meV_per_atom": 0, "magnetic_order": "none"}, "run_times": {"this_property": ["The learned potential PET-OMat, first guess at the structure, which DFT may not use (16 atoms): 7 s on 4 vCPUs (Intel Xeon).", "The learned potential PET-OMat, screening and relaxations of candidate slabs, 3 runs (at most 128 atoms): from 38 s (1 face) to 7.2 min (14 faces) on 16 vCPUs (Intel Xeon), summing to 8.5 min.", "r²SCAN+rVV10 single point, 11 runs: from 14 s (16 atoms, 64 k-points) to 2.1 min (96 atoms, 6 k-points, cell with vacuum) on 16 vCPUs, summing to 9.7 min.", "r²SCAN+rVV10 single point (16 atoms, 16 k-points, cell with vacuum): 24 s on 4 vCPUs (Intel Xeon).", "r²SCAN+rVV10 single point, 5 runs: from 28 s (16 atoms, 15 k-points, cell with vacuum) to 6.7 min (32 atoms, 14 k-points, cell with vacuum) on 4 vCPUs, summing to 8.9 min.", "r²SCAN+rVV10 single point (64 atoms, 6 k-points, cell with vacuum): 4 s on one H100 GPU.", "r²SCAN+rVV10 relaxation in a fixed cell, 2 runs (cell with vacuum, 6 steps): 1.9 min (16 atoms, 16 k-points) and 2.4 min (32 atoms, 8 k-points) on 4 vCPUs (Intel Xeon).", "r²SCAN+rVV10 relaxation in a fixed cell (64 atoms, 4 k-points, cell with vacuum, 5 steps): 6 s on one H100 GPU.", "r²SCAN+rVV10 relaxation in a fixed cell, 5 runs (cell with vacuum): from 39 s (32 atoms, 16 k-points, 6 steps) to 7.0 min (64 atoms, 12 k-points, 5 steps) on 16 vCPUs, summing to 14 min.", "r²SCAN+rVV10 single point with band energies, 4 runs (cell with vacuum): from 2.8 min (32 atoms, 28 k-points, bands at 32 k-points) to 11 min (96 atoms, 6 k-points, bands at 12 k-points) on 16 vCPUs, summing to 25 min.", "r²SCAN+rVV10 single point with band energies, 2 runs (16 atoms, bands at 1 k-point): 13 s (20 k-points) and 17 s (40 k-points) on 4 vCPUs (AMD EPYC).", "HSE06 single point with band energies (16 atoms, 40 k-points, bands at 1 k-point): 33 s on 32 vCPUs (AMD EPYC).", "HSE06 single point, 4 runs (cell with vacuum): from 57 s (16 atoms, 16 k-points) to 9.7 min (80 atoms, 4 k-points) on 16 vCPUs, summing to 18 min.", "Together these used 21 vCPU-hours and 10 s of an H100.", "These runs were for 4 cuts of its faces together."]}}